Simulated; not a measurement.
{"material": "rutile TiO₂, as a (101) film at +1% biaxial strain", "wanted": "its permittivity, soft modes and gap, as a capacitor's dielectric", "series": ["rutile TiO₂, as a (hkl) film at +1% biaxial strain: the film's plane changes", "rutile TiO₂, as a (101) film under biaxial strain: the strain changes"], "method": "Plane-wave PAW DFT in VASP 6.6.1 (a patched build, r10), at 0 K and without spin, in a neutral periodic cell, Ti₈O₁₆. It has a cutoff of 600 eV, mostly the GW potentials, a correction for Pulay stress, and 16 k-points, moved a quarter of a step off Γ. The learned potential PET-MAD searched for distortions from 33 shaken starts, and PBEsol relaxed its lowest minimum. Each functional relaxed the atoms and the lattice itself, and went on downhill wherever a vibration at Γ was unstable, alone or with a strain, whose stiffness was taken from the learned potential. So only distortions with this cell's period were tried. The film is a bulk cell with no surfaces, which can stretch and shear out of its plane. Its strain is counted from the stress-free cell's lattice in the same functional, made tetragonal at its own volume, and is positive in tension. Force constants are by central differences: along all 69 directions in PBEsol, and along the soft and polar ones (14 in r²SCAN+rVV10 and 11 in the LDA) in the others, with PBEsol's between the rest. Optical permittivities and Born charges are by perturbation theory, which VASP doesn't have for meta-GGAs. So each permittivity that is labelled r²SCAN+rVV10 has that functional's structure and forces, but PBEsol's optical part and Born charges on that structure. For fields of 1 MV/cm, the atoms are relaxed at fixed strain under the field's forces on their zero-field Born charges, with the symmetry that the field leaves. Gaps are on a finer mesh through Γ. A hybrid's is for the r²SCAN+rVV10 structure, as PBEsol's gap there plus the hybrid's change from it on a coarse mesh. The dielectric-dependent hybrid is PBE0 with its share of exact exchange set to 1 over PBEsol's mean optical permittivity there.", "definitions": "Permittivities are relative and at fixed strain, for one domain with classical ions at 0 K, and have no part from moving walls, hopping defects or carriers. a, b and c are the conventional axes of the ideal rutile structure, as this cell deforms them. Where it shears them, values along a, b and c are along the three perpendicular directions that lie nearest to them. A mean is a third of the trace. A numerical range is for every force constant being 0.1 eV/Å² stiffer or softer, and a permittivity is given as over a value where a direction that carries a dipole is too flat to resolve. The permittivity between two fields is the change in electric displacement over the change in field, each applied to the relaxed cell. An axis's soft mode is the lowest transverse vibration that gives at least a tenth of the ions' permittivity along it, or else the one that gives most. Where several give about a tenth, a slight change in the forces can change which that is. Even with no strain, a film's plane can split equal vibrations, and so their share. A negative frequency is an imaginary one. A polar distortion is one that allows a polarisation which the ions on their ideal sites wouldn't, and may be only a dopant's off-centring. Shifts are from the nearest ideal sites, less the anions' mean shift. Their polarisation has no part from the electrons, and includes that of the atoms that move around a dopant or vacancy, which isn't ferroelectricity. Space groups hold within 0.012 Å, and coordinations are Hoppe's effective ones. A cell's framework is the bonds of the cations on Ti's sites, up to 1.3 times each one's mean length. The cell counts as its phase while it keeps most of the ideal framework's bonds, gains few others, and keeps roughly its shape, so it may be tilted, distorted, or rebuilt around a dopant.", "known_errors": ["Against measurements, where the first method is judged by marks that were set beforehand. In these checks alone, a cell with any polar distortion counts as having a 1/ε of 0, since none of the measured crystals is ferroelectric.", "1/ε of rutile, anatase, SnO₂ and GeO₂ at room temperature, in r²SCAN+rVV10, PBEsol and the LDA: 7 values are off by a mean 27%, 31% and 21%, or with signs −23%, −31% and −19% (mark 20%). That misses.", "1/ε of rutile, titanates and BaZrO₃ under 50 K, in r²SCAN+rVV10, PBEsol and the LDA: 6 values are off by a mean 32%, 49% and 31%, or with signs −27%, −49% and −2.7% (mark 20%). That misses.", "1/ε between undoped oxides or their axes, in r²SCAN+rVV10, PBEsol and the LDA: 20 changes are off by 23%, 24% and 26% of their mean size (mark 50%); the sign is right in 20, 20 and 20 of 20 (mark 80%). That passes. Scored again afterwards, with each polar cell's own permittivity: 20 changes are off by 24%, 26% and 26% of their mean size; the sign is right in 20, 19 and 20 of 20.", "Anatase's soft mode under strain, with no measurement on strained rutile, in r²SCAN+rVV10, PBEsol and the LDA: 3 changes are off by 113%, 121% and 62% of their mean size (mark 50%); the sign is right in 3, 3 and 3 of 3 (mark 100%). That misses.", "SrTiO₃'s permittivity between ±1 MV/cm at room temperature, from a fit that is probably extrapolated, and which of two directions in rutile a field lowers more, in r²SCAN+rVV10, PBEsol and the LDA: 1 value is off by 39%, 54% and 17%, or with signs 39%, 54% and 17% (mark 30%); the sign is right in 1, 1 and 1 of 1 (mark 100%). That misses.", "Undoped oxides' soft modes at room temperature, in r²SCAN+rVV10, PBEsol and the LDA: 11 values are off by a mean 17%, 27% and 15%, or with signs −14%, −27% and −9% (mark 15%). That misses.", "Lattice constants from rutile to RuO₂, IrO₂ and SnO₂, in r²SCAN+rVV10, PBEsol and the LDA: 6 changes are off by 10%, 17% and 16% of their mean size (mark 20%); the sign is right in 6, 6 and 6 of 6 (mark 100%). That passes.", "Undoped oxides' lattice constants at room temperature, in r²SCAN+rVV10, PBEsol and the LDA: 12 values are off by a mean 0.2%, 0.3% and 1.2%, or with signs −0.2%, −0.3% and −1.2% (mark 0.5%). That passes.", "Undoped oxides' optical permittivity, which for the first method is PBEsol's on its structure, in r²SCAN+rVV10, PBEsol and the LDA: 7 values are off by a mean 15%, 16% and 15%, or with signs 15%, 16% and 15% (mark 10%). That misses.", "Undoped oxides' gaps, mostly optical ones, in HSE06, the dielectric-dependent hybrid, r²SCAN+rVV10, PBEsol and the LDA: 18 values are off by a mean 8%, 6%, 29%, 42% and 40%, or with signs −2.6%, 3.0%, −29%, −42% and −40% (mark 10%); 11 changes are off by 38%, 20%, 38%, 48% and 43% of their mean size (mark 50%); the sign is right in 10, 11, 10, 9 and 10 of 11 (mark 80%). That passes.", "Undoped rutile TiO₂ is much too soft here. Its permittivity in r²SCAN+rVV10 is about 270 along a and 440 along c, against a measured 90 and 167 at room temperature, and 115 and 251 at 4 K (Samara and Peercy). So it probably turns polar too readily with strain or dopants. In PBEsol even the stress-free crystal distorts, by its vibration at (½, ½, ¼), which the real one doesn't.", "A ferroelectric cell's permittivity is that of one frozen domain. So a dopant or strain that makes it more polar can lower it here, and yet raise it at room temperature, by bringing the Curie point nearer. No such permittivity has a check against measurements.", "A finer k-mesh moved a soft mode's force constant by up to 0.1 eV/Å² in rutile, anatase and SrTiO₃, which is about 3% of a permittivity of 100, and 30% of one of 1,000. Equivalent axes can differ by as much. Four cases were repeated whole on finer meshes, which moved their gaps by under 1%.", "In the first 63 repeats in Quantum ESPRESSO, with other potentials, PBEsol's 1/ε differed by a median 3%. Soft crystals differed more: KTaO₃'s permittivity was about 330 here and 2,500 there, and BaO's 109 and 75.", "The learned potential slightly favours polar forms. Of the first 135 cells that were searched again from another seed, two ended lower, by 1 and 4 meV per formula unit. "], "doubts": ["Some of these results are doubtful; see the notes after them."], "static_permittivity_normal_to_the_film": {"r²SCAN+rVV10": 349, "PBEsol": 444, "LDA": 404}, "static_permittivity_along_a_b_c": {"r²SCAN+rVV10": [259, 265, 520], "PBEsol": [206, 207, 670], "LDA": [314, 319, 640]}, "mean_static_permittivity": {"r²SCAN+rVV10": 348, "PBEsol": 362, "LDA": 425}, "principal_static_permittivities": {"r²SCAN+rVV10": [223, 265, 550], "PBEsol": [185, 207, 690], "LDA": [251, 319, 710]}, "optical_permittivity_along_a_b_c": {"PBEsol on the r²SCAN+rVV10 structure": [7.21, 7.25, 8.83], "PBEsol": [7.04, 7.07, 8.71], "LDA": [7.35, 7.39, 8.94]}, "normal to the film": {"static_permittivity's_numerical_range": {"r²SCAN+rVV10": [322, 381], "PBEsol": [395, 510], "LDA": [369, 448]}, "permittivity_between_fields_of_±1_MV_per_cm": {"r²SCAN+rVV10": 310, "PBEsol": 403, "LDA": 274}, "polarisation_gained_in_each_field_uC_per_cm2": {"r²SCAN+rVV10": [27.43, 27.38], "PBEsol": [35.7, 35.57], "LDA": [24.22, 24.22]}, "energy_stored_in_each_field_J_per_cm3": {"r²SCAN+rVV10": [11.49, 11.52], "PBEsol": [11.91, 11.9], "LDA": [10.16, 10.16]}}, "soft_mode_along_a_b_c_per_cm": {"r²SCAN+rVV10": [87, 79, 87], "PBEsol": [79, 96, 79], "LDA": [81, 82, 81]}, "its_share_of_the_ions'_permittivity": {"r²SCAN+rVV10": [0.43, 0.11, 0.62], "PBEsol": [0.23, 0.21, 0.86], "LDA": [0.51, 0.25, 0.82]}, "the_cell's_lowest_and_highest_optical_vibration_per_cm": {"PBEsol": [9, 783]}, "gap_eV": {"r²SCAN+rVV10": 2.22, "PBEsol": 1.9, "LDA": 1.84, "HSE06": 3.41, "dielectric-dependent hybrid": 3.03}, "dielectric-dependent_hybrid's_share_of_exact_exchange": 0.129, "space_group": {"r²SCAN+rVV10": "P1, barely polar", "PBEsol": "P1, barely polar", "LDA": "P2_1/c"}, "a_b_c_A": {"r²SCAN+rVV10": [4.609, 4.63, 2.945], "PBEsol": [4.62, 4.639, 2.934], "LDA": [4.574, 4.597, 2.912]}, "angles_deg": {"r²SCAN+rVV10": [90.0, 90.8, 90.0], "PBEsol": [90.0, 90.8, 90.0], "LDA": [90.0, 90.9, 90.0]}, "volume_per_formula_unit_A3": {"r²SCAN+rVV10": 31.41, "PBEsol": 31.43, "LDA": 30.61}, "mean_polar_shift_of_Ti_along_a_b_c_A": {"r²SCAN+rVV10": [0.0, 0.0, 0.0], "PBEsol": [0.0, 0.0, 0.0], "LDA": [0.0, 0.0, 0.0]}, "polarisation_of_the_ions'_shifts_by_formal_charges_uC_per_cm2": {"r²SCAN+rVV10": 0.1, "PBEsol": 0.1, "LDA": 0.0}, "saddles_that_it_left": {"PBEsol": ["Pc, with a vibration of 24i per cm, for a gain of 0.74 meV per formula unit"]}, "as_a_film": {"normal_along_a_b_c": [0.54, 0.0, 0.84], "mean_stress_in_the_plane_GPa": {"r²SCAN+rVV10": 3.6, "PBEsol": 3.2, "LDA": 3.9}, "energy_over_the_stress-free_cell_meV_per_formula_unit": {"r²SCAN+rVV10": 7.7, "PBEsol": 6.5, "LDA": 7.7}}, "what_explains_them_in_r²SCAN+rVV10": {"by_element": {"Ti": {"mean_bond_A": 1.958, "shortest_bond_A": 1.907, "coordination": 5.9, "largest_shift_A": 0.06, "mean_PBEsol_born_charge_along_a_b_c_e": [6.1, 6.14, 7.64]}, "O": {"largest_shift_A": 0.01, "mean_PBEsol_born_charge_along_a_b_c_e": [-3.05, -3.07, -3.82]}}, "framework's_bonds": {"ideal": 48, "lost": 0, "new": 0}, "valence_edge": {"over_the_mean_potential_at_the_oxygen_cores_eV": 122.75, "elements'_shares": {"O": 0.96}}, "conduction_edge": {"over_the_mean_potential_at_the_oxygen_cores_eV": 124.97, "elements'_shares": {"Ti": 0.96}}}, "changes": {"from": "rutile TiO₂, as a (101) film at 0% biaxial strain", "1000 over the static permittivity normal to the film": {"r²SCAN+rVV10": 0.3, "PBEsol": 0.9, "LDA": -0.9, "methods_agree_on_the_sign": "no"}, "1000 over the mean static permittivity": {"r²SCAN+rVV10": -0.2, "PBEsol": 0.7, "LDA": -1.7, "methods_agree_on_the_sign": "no"}, "the permittivity between fields of ±1 MV/cm normal to the film": {"r²SCAN+rVV10": 37.0, "PBEsol": 37.0, "LDA": 36.0, "methods_agree_on_the_sign": "yes"}, "the gap, in eV": {"r²SCAN+rVV10": 0.01, "PBEsol": 0.03, "LDA": 0.0, "HSE06": 0.01, "dielectric-dependent hybrid": 0.03, "methods_agree_on_the_sign": "too close to tell"}}, "r²SCAN+rVV10_structure": {"cell_A": [[4.609, 4.63, -0.036], [4.609, -4.63, -0.036], [-4.568, 0.0, -5.854]], "fractional_positions": {"Ti": "0.3698 0.8670 0.7498; 0.1326 0.6192 0.2503; 0.8799 0.3829 0.7499; 0.2481 0.2409 0.4999; 0.6177 0.1309 0.2500; 0.9905 0.0014 0.0001; 0.7518 0.7590 0.5000; 0.5095 0.4986 0.9999", "O": "0.3748 0.1803 0.7514; 0.3754 0.5694 0.7490; 0.0554 0.7495 0.5009; 0.4448 0.7505 0.4991; 0.1255 0.3195 0.2490; 0.1245 0.9301 0.2508; 0.1947 0.5005 0.9987; 0.8755 0.0699 0.7490; 0.8745 0.6807 0.7510; 0.5554 0.2497 0.5014; 0.9446 0.2504 0.4988; 0.6244 0.4306 0.2511; 0.3052 0.9997 0.0011; 0.6943 0.0004 0.9990; 0.6255 0.8196 0.2486; 0.8058 0.4994 0.0010"}}, "notes_on_the_results": {"doubts": ["In r²SCAN+rVV10 and PBEsol a vibration is so flat that the space group, and the directions of any tilts or polarisation, aren't settled."]}, "run_times": ["a search with the learned potential PET-MAD, 2 runs (24 atoms): 63 to 86 s each on 16 vCPUs (AMD EPYC, Intel Xeon).", "PBEsol relaxation in VASP, 7 runs (24 atoms): 280 to 922 s each on 16 vCPUs (AMD EPYC, Intel Xeon).", "PBEsol forces on displaced atoms in VASP, 22 runs (24 atoms): 512 to 1,405 s each on 16 vCPUs (AMD EPYC, Intel Xeon).", "r²SCAN+rVV10 relaxation in VASP, 2 runs (24 atoms): 1,346 to 1,492 s each on 16 vCPUs (AMD EPYC).", "PBEsol permittivity and Born charges by perturbation theory in VASP, 3 runs (24 atoms): 961 to 1,248 s each on 16 vCPUs (AMD EPYC, Intel Xeon).", "r²SCAN+rVV10 forces on displaced atoms in VASP, 10 runs (24 atoms): 577 to 1,047 s each on 16 vCPUs (AMD EPYC, Intel Xeon).", "r²SCAN+rVV10 relaxation under constant forces in VASP, 7 runs (24 atoms): 719 to 1,828 s each on 16 vCPUs (AMD EPYC, Intel Xeon).", "r²SCAN+rVV10 levels on a fine mesh in VASP (24 atoms): 747 s on 16 vCPUs (AMD EPYC).", "PBEsol relaxation under constant forces in VASP, 3 runs (24 atoms): 220 to 1,218 s each on 16 vCPUs (AMD EPYC).", "PBEsol levels on a fine mesh in VASP, 3 runs (24 atoms): 244 to 307 s each on 16 vCPUs (AMD EPYC).", "LDA relaxation in VASP, 2 runs (24 atoms): 788 to 877 s each on 16 vCPUs (AMD EPYC).", "LDA forces on displaced atoms in VASP, 2 runs (24 atoms): 286 to 526 s each on 16 vCPUs (Intel Xeon).", "LDA permittivity and Born charges by perturbation theory in VASP (24 atoms): 849 s on 16 vCPUs (Intel Xeon).", "LDA relaxation under constant forces in VASP (24 atoms): 303 s on 16 vCPUs (Intel Xeon).", "LDA levels on a fine mesh in VASP (24 atoms): 219 s on 16 vCPUs (AMD EPYC).", "HSE06 single point in VASP, 2 runs (24 atoms): 640 to 667 s each on 32 vCPUs (AMD EPYC).", "dielectric-dependent hybrid single point in VASP (24 atoms): 432 s on 32 vCPUs (Intel Xeon)."]}